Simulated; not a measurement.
{"formula": "P2N6H10S", "space_group": "P2_1/c", "property": "point defect", "of": {"defect": "S on N's site", "site": ["N", "4e", 0.1689, 0.6159, 0.6813]}, "method": {"name": "r²SCAN+rVV10 supercell at one k-point, searched from several starting structures in PBEsol, corrected for its size, and set against HSE06's band edges", "program": "VASP 6.6.1, with our DFT code for the band edges and the permittivity, and pydefect 0.10.1 for the correction", "known_error": "This sort of defect wasn't checked systematically, but donors' levels deeper than 0.1 eV were 0.4 eV from measured ones on average, and anion vacancies' 0.6 eV, and localised holes were up to 0.8 eV too deep; formation energies were 0.5 eV off for Schottky and Frenkel pairs, nearly all in halides, and a like calculation of neutral oxygen vacancies was 0.8 eV off."}, "notes": ["Charges from +1 to −1 were calculated, in a supercell of 152 atoms whose images lie 11.7 Å apart. There, at one mean-value k-point, away from Γ, VASP relaxed 15 defect structures with PBEsol, and then, with r²SCAN+rVV10, the best at each charge that the defect held. A relaxation stops, often at its first step in the second functional, once it is predicted to gain under 4 meV more in the first or 8 meV in the second, and that gain is counted. One that runs out of steps may have up to 50 meV left. The size correction (after Kumagai and Oba) uses a static permittivity of 4.4 to 6.3 by axis. Of the six sites that N has, only three were calculated.", "The remaining notes are on the crystal's structure and ground state.", "In a crystal of molecules, the gap in r²SCAN+rVV10 was typically 35 to 45% narrower than by G₀W₀ in our tests."], "caution": "Some of these results are doubtful; see the notes after them.", "values": {"host_band_gap_eV": 5.65, "stable_charges": [1, 0, -1], "transition_levels": [{"charges": "+1/0", "above_valence_band_eV": null, "below_conduction_band_eV": null}, {"charges": "0/-1", "above_valence_band_eV": 3.01, "below_conduction_band_eV": 2.64, "kind": "hole localised at the defect"}], "formation_energy_with_fermi_level_at_valence_band_top_eV": {"+1": -0.17, "0": 2.16, "-1": 5.17}, "formation_energy_with_fermi_level_in_mid_gap_eV": 2.16, "growth_for_these_energies": {"chemical_potentials_from_elements_at_0_K_eV": {"S": -0.88, "N": -1.01}, "in_equilibrium_with": ["elemental P", "solid P₃N₉H₁₂ from the Materials Project", "solid PN₃H₆S from the Materials Project", "solid (NH₄)₂S from OQMD"]}, "unpaired_electrons": {"+1": 0, "0": 1, "-1": 0}}, "structure": {"cell": {"a": 9.954, "b": 7.555, "c": 9.862, "beta": 107.38}, "sites": [["P", "4e", 0.1345, 0.0851, 0.2152], ["P", "4e", 0.3074, 0.6985, 0.6583], ["N", "4e", 0.0125, 0.5631, 0.2424], ["N", "4e", 0.0803, 0.2203, 0.0761], ["N", "4e", 0.1689, 0.6159, 0.6813], ["N", "4e", 0.2995, 0.5895, 0.1267], ["N", "4e", 0.339, 0.6026, 0.523], ["N", "4e", 0.4389, 0.6881, 0.8076], ["H", "4e", -0.0053, 0.1758, -0.0031], ["H", "4e", 0.0186, 0.0389, 0.6769], ["H", "4e", 0.0581, 0.6766, 0.2208], ["H", "4e", 0.1569, 0.242, 0.5329], ["H", "4e", 0.2691, 0.542, 0.0261], ["H", "4e", 0.263, 0.5242, 0.4601], ["H", "4e", 0.2971, 0.4998, 0.2027], ["H", "4e", 0.3993, 0.6631, 0.4693], ["H", "4e", 0.4516, 0.5649, 0.8517], ["H", "4e", 0.4687, 0.2347, 0.7032], ["S", "4e", 0.2975, 0.2078, 0.3538]], "relaxed_in": "r²SCAN+rVV10", "starting_structure": "a calculated one from the Materials Project"}, "ground_state": {"method": "r²SCAN+rVV10", "program": "our DFT code", "energy_above_hull_meV_per_atom": 0, "magnetic_order": "none"}, "notes_on_the_results": {"notes": ["Aligned by the mean electrostatic potential, HSE06's valence-band top lies 0.50 eV below r²SCAN+rVV10's, and its conduction-band bottom 0.39 eV above r²SCAN+rVV10's, whose gap is 4.76 eV with the supercell's settings. Unless it is said below, a deep level stays put while those edges move, so its depth changes by that edge's shift.", "The level (+1/0) isn't settled, since if the localised hole comes out too deep, it comes out too near the valence band. The crossing (+1/−1) doesn't depend on that, and lies 2.67 eV above the valence-band top. At the level (0/−1) the hole is localised on and around one P (one with 2 N and 1 S neighbours). Its energy is taken from the orbital that it empties, in the distorted cell with that orbital filled, since r²SCAN would spread it out, and moves with the valence-band top from r²SCAN to HSE06. In our tests holes that spread this far over their neighbours came out 0.2 to 0.3 eV too deep in a cell of the usual size.", "At a charge of +1, it has 2 P at 2.06 to 2.12 Å and 2 H at 2.15 to 2.19 Å, where N had 2 P at 1.60 Å and 2 H at 2.02 to 2.06 Å. At a charge of −1, it has 1 P at 1.96 Å and 2 H at 2.07 to 2.35 Å, where N had 2 P at 1.60 Å and 1 H at 2.02 Å (of which 1 P is now 3.00 Å away), and lies 1.2 Å off the site, and 2 H atoms have moved 1.2 to 1.3 Å away from the defect's site. At a charge of 0 the defect has the localised hole. 40% of its orbital is on one P, with 30% in all on two S and 16% on one N nearby. The P's 2 bonds to N, of 1.72 to 1.75 Å, shorten by 0.05 Å, and its bond to S, of 2.09 Å, shortens by 0.08 Å. The P moves 0.25 Å relative to those neighbours.", "By these energies the crystal can't form from H₂ and N₂ at 1000 K and 1 bar (−0.71 eV for H and −1.03 eV for N), so the growth that needs the least of those gases is taken, whether or not it is the best.", "The following capture's numbers are only for information, and aren't settled, since the carrier is loosely trapped, and in GaN such a one's emission came out 0.8 eV too low. At a charge of 0 the defect can capture an electron from the conduction-band bottom, which frees 2.64 eV. The atoms then move, by 3.8 amu^½ Å in mass-weighted distance, and give 1.26 eV to phonons, so the emission peaks at 1.38 eV. Of that relaxation, 0.23 eV is the correction for the cell's size, mostly for the ions' polarisation beyond it. The motion and its forces are only those within the cell. By the forces that set off that motion, the phonons' mean energy is 82 meV, and so the Huang–Rhys factor is 15. That makes the band 0.76 eV wide at half its height in the cold, and 0.79 eV at 300 K. The two states' parabolas cross 0.38 eV up, which is the classical barrier to capture without light. Any error in HSE06's gap passes into these energies.", "It didn't settle on every site, so a lower one may have been missed.", "By this method a hole also traps itself in the perfect crystal, by 0.57 eV, so no more than the rest of its depth binds it to the defect.", "These numbers aren't settled, and are only for information. Counted from the valence-band top, the runs put the level (+1/0) at 2.33 eV.", "With the Fermi level less than 0.17 eV above the valence-band top, or less than 0.48 eV below the conduction-band bottom, its energy is below zero, so it would form until it had pushed the Fermi level back.", "Only the nearest neighbours are listed, so longer bonds may be left out. HSE06 often makes so wide a gap too narrow, by a few tenths of an eV or, in the widest, by over 2 eV, so levels may lie further from one edge or both than is given, and one just inside the true gap may be missed. The edges' error also passes into the formation energies of charged states, and of those with a shallow or localised carrier."]}, "run_times": {"this_property": ["Our DFT code, r²SCAN single point, 2 runs (76 atoms): 9 s (18 k-points) and 29 s (60 k-points) on 16 vCPUs (Intel Xeon).", "Our DFT code, r²SCAN single point with band energies, 3 runs (76 atoms): from 8 s (18 k-points, bands at 5 k-points) to 42 s (18 k-points, bands at 68 k-points) on 16 vCPUs, summing to 73 s.", "Our DFT code, HSE06 single point (76 atoms, 8 k-points): 89 s on 32 vCPUs (Intel Xeon).", "Our DFT code, r²SCAN DFPT Γ-point phonons, permittivity and Born charges with their ground state (76 atoms, 18 k-points, further k-points of its own for the field's response): 4.8 min on 16 vCPUs (Intel Xeon).", "pydefect, finite-size charge corrections, 22 runs: 2 to 4 s each on 4 vCPUs, summing to 53 s.", "Its runs, timed or not, include those on the perfect crystal, and any on an element, but not those behind its hull of competing phases."]}}